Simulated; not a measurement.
{"formula": "EuTe", "space_group": "Fm-3m", "property": "band gap", "method": {"name": "HSE06, without phonons or spin–orbit coupling", "program": "our DFT code", "known_error": "In our tests on three rock-salt chalcogenides of divalent europium, HSE06's gap was 1 to 1.5 eV narrower than the measured one, and we have no test on its other compounds."}, "notes": ["The least direct gap is taken within one spin.", "With divalent europium this gap depends on the code: VASP's is usually about 0.3 eV narrower than our DFT code's.", "Spin–orbit coupling, which is left out, may narrow this gap.", "In our tests on 257 tellurides, it took 0.2 eV off the gap in the median, and up to 0.6.", "HSE06 with spin–orbit coupling isn't set up here for magnets.", "The remaining notes are on the crystal's structure and ground state.", "r²SCAN can make the volume of a compound of divalent Eu 5% too small."], "caution": "The crystal's structure or ground state is in some doubt; see the notes after the results.", "structure": {"cell": {"a": 6.507}, "sites": [["Eu", "4a", 0, 0, 0], ["Te", "4b", 0.5, 0.5, 0.5]], "relaxed_in": "r²SCAN+rVV10", "starting_structure": "a measured one from the Crystallography Open Database"}, "values": {"band_gap_eV": 0.75, "gap_type": "indirect", "valence_top_at": "Γ", "conduction_bottom_at": "X", "least_direct_gap_eV": 1.25, "least_direct_gap_at": "X", "band_gap_with_spin_orbit_eV": null}, "measured": ["The measured optical gap is about 2.25 eV, at 1.8 K, by optical absorption, on a film, taken here to be of the form with space group Fm-3m (Hanamoto et al., arXiv:cond-mat/0312557, 2003).", "A measured optical gap includes the effect of vibrations, which usually narrow it, by as much as 1 eV in the widest gaps. The exciton's binding lowers it too, and only some calculations include that. It can lie above a calculated one where the gap is indirect or forbidden, or where it is read from a Tauc plot, which depends on the kind of transition that is assumed.", "Measured: band gap 2.06 eV (1.7 K, 4f-5d, optical spectroscopy).", "Measured: optical gap 2.0 eV (4f-5d edge, optical spectroscopy).", "Measured: optical gap 2.0 eV (NaCl structure, 300 K, absorption edge, optical absorption)."], "ground_state": {"method": "r²SCAN+rVV10", "program": "our DFT code", "energy_above_hull_meV_per_atom": 0, "band_gap_eV": 0.0, "band_gap_with_spin_orbit_eV": 0.0, "magnetic_order": "ferromagnetic"}, "notes_on_the_results": {"notes": ["Both edges belong to the majority spin.", "The structure was relaxed as a metal's, since r²SCAN+rVV10 leaves it no gap.", "The remaining notes are on the crystal's structure and ground state.", "r²SCAN puts europium's filled 4f states too high, which often closes a gap, and then makes its magnetic order unreliable. In that functional the crystal's electrons nearly fill whole bands, so the real one may well be a semiconductor.", "Spin–orbit coupling takes the ground state's density of states at the Fermi level from 0.20 to 0.45 per eV per atom.", "r²SCAN+rVV10 can choose the wrong magnetic order in a metal."]}, "run_times": {"this_property": ["Our DFT code, HSE06 single point with band energies (2 atoms, 6×6×6 k-mesh, bands at 2 k-points, spin-polarised): 13 s on 16 vCPUs (AMD EPYC).", "Our DFT code, PBEsol+U single point, 2 runs (2 atoms, 4×4×4 k-mesh, spin-polarised): 4 to 5 s each on 4 vCPUs (AMD EPYC).", "Our DFT code, PBEsol+U search for the lowest filling of the orbitals (2 atoms, 4×4×4 k-mesh, spin-polarised, light settings): 4 s on 4 vCPUs (AMD EPYC).", "Our DFT code, HSE06 single point with band energies (2 atoms, 6×6×6 k-mesh, bands at 2 k-points, spin-polarised): 32 s on 16 vCPUs (AMD EPYC).", "Together these used 13 vCPU-minutes."]}}